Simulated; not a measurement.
{"property": "adsorption energy beyond DFT", "adsorbate": "NH3", "adsorbate_name": "ammonia", "adsorbate_formula": "H3N", "surface": "bare C54-TiSi₂(001)", "series": ["Adsorption of the hydrides of C, N, O and F on bare C54-TiSi₂(001), changing the element", "Adsorption of the hydrides of group 15 on bare C54-TiSi₂(001), changing the element", "Adsorption of ammonia and the methylamines on bare C54-TiSi₂(001), changing the number of methyl groups", "Adsorption of ammonia and the primary amines, RNH2, on bare C54-TiSi₂(001), changing the group R", "Adsorption of NHx on bare C54-TiSi₂(001), changing the number of H", "Adsorption of NH3 on bare silicides and aluminides, changing the compound"], "definition": "The energy of the slab with one adsorbate, less those of the relaxed clean slab and the free adsorbate, so that a negative one means binding. It has no zero-point, thermal or spin–orbit term.", "slab": "The slab was cut from the bulk crystal, with 4 atomic layers. The lowest 2 are held at the bulk's places. Its cell has 32 Ti and 64 Si, and one adsorbate on one side, which is 0.64 per nm².", "structures": "A value beyond DFT is from single points on r²SCAN+rVV10's lattice and structures, and not at its own minimum. The structure with the adsorbate is the lowest found in which it stays whole, from poses that learned potentials proposed. Its N is bonded to 1 Ti of the surface.", "methods": {"RPA": "Exact exchange and the RPA's correlation on PBEsol's orbitals, with PAW, cutoffs of 570 eV for the orbitals and 200 eV for the response, and the DFT code's own corrections for that cutoff and for the mesh. It takes the whole slab, without spin, in a cell 22 Å high, with a shifted 2×2 mesh, and the free adsorbate in a box. The slab has Fermi–Dirac smearing of 0.1 eV.", "the functionals": "Plane-wave PAW DFT, with a dipole correction and Gaussian smearing of 0.2 eV, extrapolated to none. r²SCAN+rVV10 relaxed the slabs at a cutoff of 570 eV with a shifted 2×2 mesh, and their energies are single points with a Γ-centred 3×3 mesh. rev-vdW-DF2, vdW-DF2, optB88-vdW and RPBE each relaxed the lowest structure and its references again, with no search of its own (so a looser form may be lower in it) and with the slab scaled to its own lattice, at 510 eV (570 for vdW-DF2 and optB88-vdW). The free adsorbate is in a box, at Γ with 0.01 eV of smearing. The DFT code's cutoffs are the middle of a smooth edge, and its single points have its search for lower electronic states. The slab's runs have no spin."}, "known_errors": {"beyond DFT": "This sort of face and adsorbate is unchecked against measurements. In tests of convergence alone, a finer mesh or a higher response cutoff moved the RPA by 0.01 eV (1%) on average.", "the functionals": "This sort of face wasn't checked against measurements. On others r²SCAN+rVV10 mostly bound small adsorbates too strongly, with mean errors of 23% for atoms, radicals and CO on bare metals, 31% for other molecules there and 41% on bare conducting compounds. Against the RPA on its own structures, on Cu, Ru, Mo and TiN, r²SCAN+rVV10 bound molecules more strongly by 0.42 eV on average (44%, in 38 cases), and atoms and radicals by 0.45 eV (12%, in 17). rev-vdW-DF2 did so by 21% and 13%. In 70 random cases, two searches that were at least as thorough as this one differed by over 0.05 eV in five (by up to 1.2 eV, or about 50%), and in a sixth only one of them found a minimum with the molecule whole. So a lower structure is missed in a few per cent or more. In 25 cases, 1.3 to 2 times the area moved the energy by 0.02 eV on average (1%), and 0.19 at most. On ten metallic faces two more held layers moved CO's and O's energies by 0.06 eV on average (2%), and by 0.13 at most."}, "notes": ["This four-layer slab takes a slight (2×1) distortion, which is calculated and not a measured one.", "The energies here count from a higher, metastable form."], "adsorption_energy_eV": {"RPA": -1.19, "r²SCAN+rVV10": -1.36, "rev-vdW-DF2": -1.28, "RPBE": -0.85}, "agreement": "All the methods agree on the sign.", "structure": {"about": "In Å, from the slab's nearest atom, with z along the outward normal.", "cell_ang": [[12.547, 0.0, 0.0], [-1.763, 12.492, 0.0], [0.0, 0.0, 23.0]], "adsorbate": ["N -0.12 0.01 2.24", "H 0.75 -0.32 2.63", "H -0.87 -0.57 2.59", "H -0.27 0.96 2.57"], "nearest_atoms_of_the_slab": ["Ti 0.00 0.00 0.00", "Si -0.88 2.71 -0.03", "Si -1.70 -2.37 -0.12", "Si 2.79 -0.44 -0.05", "Si 0.83 -2.47 -0.12", "Si -2.73 0.69 -0.12", "Si 1.91 1.94 -0.04", "Ti -4.35 -1.66 -0.12", "Si -0.43 1.30 -2.18", "Si 0.51 -1.30 -2.22"]}, "run_times": ["the RPA on PBEsol's orbitals, in the DFT code, 2 runs (96 to 100 atoms): 405 to 436 s each on one H200.", "the RPA on PBEsol's orbitals, for the free adsorbate, in the DFT code (4 atoms): 13 s on one H100."]}